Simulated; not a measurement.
{"formula": "DyCo(CN)6·4H2O", "space_group": "Cmcm", "property": "electric field gradients and quadrupole couplings", "method": {"name": "r²SCAN+rVV10", "program": "our DFT code", "known_error": "In our tests on 74 crystals, 83 quadrupole couplings of various elements lay typically 10% from the measured ones, and within 25% four times in five, though small ones can be far off."}, "notes": ["The gradients are for atoms at rest. Vzz is the tensor's principal value of largest size. A coupling is the size of eQVzz/h, for the isotope's tabulated quadrupole moment Q (Stone, IAEA, INDC(NDS)-0833, 2021). A site's number counts its element's sites in the structure's order.", "Our tests had no ²H, and no ¹⁴N in a molecule. Where water or a CH₃, NH₃ or NH₄ group turns, a measured coupling is an average, and can be far smaller.", "Any hyperfine field from the 4f moments of Dy is left out.", "The remaining notes are on the crystal's structure and ground state.", "Dy is calculated as trivalent, with its 4f electrons held in the core, so their moment and levels are left out. Its PAW file is pslibrary's, regenerated with an added f projector that was set by agreement with VASP.", "The gap in r²SCAN+rVV10 is usually too narrow, but the 4f levels that are left out, above all Pr's and Tb's, can really lie inside a wide gap, and make the real one narrower still.", "r²SCAN puts the magnetic metals Cr, Fe and Co too low in energy beside many of their compounds, so this crystal's energy above the hull may be too high."], "caution": "Some of these results are doubtful; see the notes after them.", "structure": {"cell": {"a": 7.26, "b": 12.423, "c": 13.37}, "sites": [["Dy", "4c", 0, 0.3237, 0.25], ["Co", "4a", 0, 0, 0], ["C", "8f", 0, 0.1366, 0.0564], ["C", "16h", 0.1827, 0.0443, 0.5887], ["O", "8f", 0, 0.345, 0.6014], ["O", "8g", 0.2456, 0.7114, 0.25], ["N", "8f", 0, 0.222, 0.0917], ["N", "16h", 0.2009, 0.4263, 0.1414], ["H", "8f", 0, 0.3143, 0.5344], ["H", "8f", 0, 0.4224, 0.5934], ["H", "16h", 0.1716, 0.306, 0.691]], "relaxed_in": "r²SCAN+rVV10", "starting_structure": "a measured one from the Crystallography Open Database"}, "values": {"sites": {"Dy": {"Vzz_1e21_V_per_m2": null}, "Co": {"Vzz_1e21_V_per_m2": 0.33, "asymmetry": 0.31, "Vzz_axis": "at 44° to its shortest bond (to C)", "isotope": "59Co", "quadrupole_coupling_size_MHz": 3.31, "highest_NQR_line_MHz": 0.703}, "C1": {"Vzz_1e21_V_per_m2": -5.8, "asymmetry": 0.13}, "C2": {"Vzz_1e21_V_per_m2": -5.52, "asymmetry": 0.07}, "O1": {"Vzz_1e21_V_per_m2": -14.7, "asymmetry": 0.77, "isotope": "17O", "quadrupole_coupling_size_MHz": 9.07, "highest_NQR_line_MHz": 2.49}, "O2": {"Vzz_1e21_V_per_m2": -13.9, "asymmetry": 0.71, "isotope": "17O", "quadrupole_coupling_size_MHz": 8.6, "highest_NQR_line_MHz": 2.38}, "N1": {"Vzz_1e21_V_per_m2": -5.95, "asymmetry": 0.0, "isotope": "14N", "quadrupole_coupling_size_MHz": 2.94, "highest_NQR_line_MHz": 2.21}, "N2": {"Vzz_1e21_V_per_m2": -5.96, "asymmetry": 0.04, "isotope": "14N", "quadrupole_coupling_size_MHz": 2.94, "highest_NQR_line_MHz": 2.23}, "H1": {"Vzz_1e21_V_per_m2": 3.83, "asymmetry": 0.12, "isotope": "2H", "quadrupole_coupling_size_MHz": 0.265, "highest_NQR_line_MHz": 0.207}, "H2": {"Vzz_1e21_V_per_m2": 4.14, "asymmetry": 0.12, "isotope": "2H", "quadrupole_coupling_size_MHz": 0.286, "highest_NQR_line_MHz": 0.223}, "H3": {"Vzz_1e21_V_per_m2": 3.45, "asymmetry": 0.14, "isotope": "2H", "quadrupole_coupling_size_MHz": 0.238, "highest_NQR_line_MHz": 0.187}}}, "ground_state": {"method": "r²SCAN+rVV10", "program": "our DFT code", "energy_above_hull_meV_per_atom": 204, "magnetic_order_without_4f_moments": "none"}, "notes_on_the_results": {"notes": ["In 10²¹ V/m², Vzz comes out as −8.88 (asymmetry 0.85) at Dy. That isn't given as a value, since the 4f electrons are frozen as a round shell, which leaves out their own gradient.", "By Löwdin's projections, Co's d orbitals hold 7.61 electrons, and dxy + dx²−y² − (dxz + dyz)/2 − dz² is +0.01, with z along the axis of Vzz. These counts move charge from anions to cations, so they compare only between sites with like neighbours, and to about 0.03 electron. A positive imbalance makes Vzz more positive, but uneven p orbitals, which aren't counted, often outweigh it.", "Where the asymmetry is near 1, Vzz's sign and axis say little."]}, "run_times": {"this_property": ["Our DFT code, r²SCAN+rVV10 single point with electric field gradients (52 atoms, 60 k-points): 29 s on 16 vCPUs (AMD EPYC).", "Our DFT code, r²SCAN+rVV10 single point (52 atoms, 60 k-points): 31 s on 16 vCPUs (AMD EPYC).", "Together these used 16 vCPU-minutes."]}}